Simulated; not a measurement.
{"fragment": "cyclo[CH2CH2CH2CH2CH2]", "formula": "C5H10", "face": "tetragonal MoSi₂(110)", "about": "Part of a network of reactions for the thermal atomic layer deposition of MoSi2 on itself. The slab was cut from the crystal at rev-vdW-DF2's lattice (a = 3.215, c = 7.867 Å), and is 6.8 Å thick, with its lowest 50% of atoms held and Mo and Si outermost. In rev-vdW-DF2 its surface energy is 8% above that of the lowest face that was tried, (112), at chemical potentials midway between those of the film's equilibria with its two neighbouring solids. In rev-vdW-DF2's tests of this slab with Cl, CO and an adatom, a finer k-mesh than the energies' moved an energy of adsorption by up to 0.005 eV (0.2%), a wider cell (where the site was the same) by 0.007 eV (0.3%), and more held layers by 0.04 eV (2.1%), where the percentages are of those energies' mean size. The film is taken to be this form of the crystal, though it may grow in another, or be amorphous.", "method": "Plane-wave PAW DFT. rev-vdW-DF2 made the structures and vibrations, from starts that learned potentials proposed, and r²SCAN+rVV10, optB88-vdW and RPBE are single points on those structures. optB88-vdW is close kin to rev-vdW-DF2, so their agreement shows little, and RPBE has no dispersion, so it binds large fragments too weakly. A star marks what is adsorbed. Each fragment is alone in its cell on a clean face, where a film that grows is crowded and rough. Energies are electronic, with no zero-point energy unless they say so. The slab is Mo28Si56, with its lowest 42 atoms held, in a cell of 1.25 nm² by 25 Å, with a dipole correction. Its k-mesh is 2×2 shifted for structures and 3×3 for energies, which are extrapolated from a Gaussian smearing of 0.2 eV. Each energy had a search for lower electronic states. rev-vdW-DF2's also tested for a magnet, and the other methods have spin only where it found one. Free molecules and solids were relaxed in rev-vdW-DF2 too, in cells and meshes of their own, and each method has one cutoff for them and the slab. Atoms count as bonded within 1.22 times the sum of their covalent radii plus 0.1 Å, and hollows of different stacking aren't told apart. Wavenumbers are with the slab held still, so by the reduced mass the stretch of a bond to one of its atoms is too low, by up to about half where that atom is much the lighter.", "search": "The learned potential PET-MAD relaxed 112 starts, which were made by docking it at random sites. It then tried 96 changes to the lowest. Another learned potential relaxed 144 more starts. DFT relaxed 5 of the proposed structures.", "known_errors": ["Against 9 binding energies of H, O and small molecules on Ru, Rh and Ir, derived from measurements, the mean absolute error was 0.33 eV (29% of the mean size) in rev-vdW-DF2, 0.49 (43%) in r²SCAN+rVV10, 0.33 (29%) in optB88-vdW and 0.29 (25%) in RPBE. In rev-vdW-DF2, all of them were too strong. RPBE's error is mostly that of NH₃ and two alkanes, which it binds too weakly or not at all. In rev-vdW-DF2, 7 differences between them of over 0.2 eV (0.61 on average) were 25% off, and 100% had the right sign. So rev-vdW-DF2 missed our pass mark (0.2 eV and 25%, with differences under 50% off and 85% right in sign). Trends between faces are barely tested. No measured case had a halogen, a precursor or a large ligand, or was on Mo or a compound.", "A random 75 early fragments were searched again, about three times as hard and from another seed. In rev-vdW-DF2 that found a state over 0.1 eV lower (3% of a mean formation energy) in 6 of them, by at most 0.8 eV. The larger ones among them had had about 50 to 65 starts on PET-MAD, where later ones have 112."], "adsorption_energy_eV": {"reaction": "cyclo[CH2CH2CH2CH2CH2](g) → cyclo[CH2CH2CH2CH2CH2]*", "rev-vdW-DF2": -0.63, "r²SCAN+rVV10": -0.66, "optB88-vdW": -0.7, "RPBE": 0.19, "range": "0.89 eV, 163% of their mean size (0.07 eV without RPBE)", "signs": "differ, but only by RPBE's"}, "formation_energy_eV": {"reaction": "5 CH4(g) → cyclo[CH2CH2CH2CH2CH2]* + 5 H2(g)", "rev-vdW-DF2": 2.83, "r²SCAN+rVV10": 3.26, "optB88-vdW": 2.78, "RPBE": 4.3, "range": "1.52 eV, 46% of their mean size (0.48 eV without RPBE)", "signs": "agree"}, "desorption": {"about": "Whole, by detailed balance with an ideal gas, assuming that every collision sticks with no barrier, on 15 sites a nm². It may react sooner. The adsorbate's atoms vibrate harmonically on a rigid slab, with imaginary modes and those under 50 cm⁻¹ raised to that, which understates the entropy of what is loosely bound.", "°C": [200, 300, 400], "rev-vdW-DF2_zero_point_change_on_adsorbing_eV": -0.02, "free_energy_of_adsorption_at_10_Pa_eV": {"rev-vdW-DF2": [0.54, 0.78, 1.02], "r²SCAN+rVV10": [0.51, 0.75, 0.98], "optB88-vdW": [0.47, 0.71, 0.94]}, "log10_rate_constant_per_s": {"rev-vdW-DF2": [9.8, 10.8, 11.5], "r²SCAN+rVV10": [9.4, 10.5, 11.3], "optB88-vdW": [9.0, 10.2, 11.0], "range": [0.8, 0.6, 0.5]}, "unbound_at_this_structure_or_too_weakly_bound_for_a_rate_in": ["RPBE"]}, "in_rev-vdW-DF2": {"bonded": "H to 1 Mo", "bonds_to_the_slab_Å": {"H2–Mo(s)": [2.09]}, "own_bonds_Å": {"C1–C4": 1.53, "C4–C7": 1.54, "C7–C10": 1.55, "C1–C13": 1.53, "C10–C13": 1.54}, "bader_charge_e": -0.03, "bader_charges_e": {"C1": 0.04, "C4": 0.04, "C7": 0.03, "C10": 0.03, "C13": 0.04}, "work_function_eV": {"clean": 4.45, "with_it": 4.07}, "d_band_centre_of_the_bonded_atoms_when_clean_eV": -0.11, "largest_move_of_a_slab_atom_Å": 0.02, "wavenumbers_cm-1": "35 46 55 80 99 101 110 278 554 603 746 791 843 871 876 894 896 972 1010 1028 1107 1142 1177 1197 1199 1245 1266 1270 1298 1300 1331 1425 1432 1434 1454 2613 2892 2913 2935 2939 2972 2975 2983 2999 3008", "structure_Å": "C1 0.00 0.00 3.08; H2 -0.27 0.03 1.97; H3 1.09 -0.08 3.15; C4 -0.79 -1.16 3.69; H5 -0.40 -1.35 4.70; H6 -0.69 -2.09 3.12; C7 -2.23 -0.63 3.75; H8 -2.78 -1.03 4.61; H9 -2.79 -0.94 2.85; C10 -2.12 0.92 3.80; H11 -2.58 1.35 4.70; H12 -2.65 1.37 2.93; C13 -0.61 1.25 3.72; H14 -0.40 2.17 3.15; H15 -0.18 1.37 4.72; Mo(s) 0.04 0.01 -0.09"}, "run_times": ["a search for a fragment's poses with the learned potential PET-MAD (99 atoms): 1,025 s on 16 vCPUs (Intel Xeon).", "relaxations with a learned potential, and not DFT (99 atoms): 23 s on one shared H100.", "rev-vdW-DF2 relaxation of a slab, 6 runs (84 to 99 atoms): 23 to 732 s each on 16 vCPUs (AMD EPYC, Intel Xeon).", "rev-vdW-DF2 single point on a slab, with a search for lower electronic states, 3 runs (84 to 99 atoms): 23 to 334 s each on 16 vCPUs (AMD EPYC, Intel Xeon).", "r²SCAN+rVV10 single point on a slab, with a search for lower electronic states, 2 runs (84 to 99 atoms): 89 to 115 s each on 16 vCPUs (AMD EPYC).", "optB88-vdW single point on a slab, with a search for lower electronic states, 2 runs (84 to 99 atoms): 34 to 108 s each on 16 vCPUs (AMD EPYC, Intel Xeon).", "RPBE single point on a slab, with a search for lower electronic states, 2 runs (84 to 99 atoms): 37 to 125 s each on 16 vCPUs (AMD EPYC).", "rev-vdW-DF2 force constants of an adsorbate by finite differences in the DFT code, 3 runs (99 atoms): 366 to 811 s each on 16 vCPUs (AMD EPYC, Intel Xeon)."]}